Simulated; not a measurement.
{"material": "Al0.67Sc0.33N with In on 16.7% of the cation sites, stress-free", "series": ["Wurtzites with 8 In on cation sites, in a cell of 48 formula units, stress-free: the host changes", "Al0.67Sc0.33N with 8 X on cation sites, in a cell of 48 formula units, stress-free: the element X changes", "Al0.67Sc0.33N with n In on cation sites, in a cell of 48 formula units, stress-free: the number n changes"], "method": "Plane-wave PAW DFT in our DFT code, with static nuclei, in a neutral periodic cell of 48 formula units, Al24Sc16In8N48. Structures were searched with the learned potential PET-MAD, which also proposed the steps, and relaxed on r²SCAN+rVV10's forces at the k-point (¼, ¼, ¼). Values in r²SCAN, PBEsol and LDA are each relaxed again in that functional, on its own lattice, and HSE06's are single points on the r²SCAN+rVV10 structures. Energies, gaps and charges are taken on four k-points that include Γ, after a search for lower electronic states, which also tries spin in the main method, and in the others if the gap is narrow. A gap is between the last filled and the first empty level there, a defect's included. The smooth cutoff is centred at 570 eV, or 510 eV in HSE06. The cell's size and c/a are free, and it keeps its hexagonal shape. The cations are in one fixed quasi-random arrangement. Coordinations are Hoppe's effective ones, with their weighted bond lengths. The dopants' and vacancies' sites aren't searched again in the reversed state, so it can differ in energy. Uniform reversal is a climbing elastic band on which the columns of atoms along c are held in step. The atoms are otherwise free. A barrier is its top over the starting state. That top wasn't tested for a second unstable direction, so a lower way may lie beside it. The polarisation is half the charge that a reversal moves along c, by Berry phases. Those phases, and the images' and the reversed state's energies, are at (¼, ¼, ¼). The steepest slope is the field along c at which the band's own path would run downhill throughout. Nothing is relaxed in a field, so it only estimates the intrinsic coercive field. Real films switch by nuclei and moving walls, at lower fields. The free path holds no atoms, and its barrier depends on the cell's size. It was searched with PET-MAD, on which its way between the saddles rests. The other methods have only the saddle that is highest in the main one.", "known_errors": ["The checks against measurements give mean differences, for r²SCAN+rVV10 unless another method is named. Our marks were set beforehand. A value's is in brackets, and changes between compositions or stresses have to be within 50% of their size, with 80% going the right way.", "The polarisation, against the remanent one of AlScN, AlBN, AlYN, AlGdN, GaScN and ZnMgO films: 7% off on 15 values (mark 10%); the changes are 37% off; 6 of 6 go the right way. This met our marks.", "The steepest slope of a uniform reversal's energy against its polarisation, in stress-free cells, against alloy films' coercive fields: 4.0 times as large on 9 values (mark 50%). This missed our marks. In clamped AlScN it's 6 times. Films switch by nuclei and moving walls.", "That slope's relative changes, against those of coercive fields: the changes are 39% off; 12 of 14 go the right way. This met our marks.", "Barriers have no measured values. Other dopants weren't checked, nor the effects of vacancies.", "VASP's r²SCAN+rVV10 differs by 1% on 6 barriers (of 228 meV per formula unit on average).", "In undoped crystals, on 24 barriers (of 409 meV per formula unit on average), the differences from the RPA are 3% for r²SCAN+rVV10, 4% for r²SCAN, 8% for PBEsol, 4% for LDA and 2% for HSE06.", "The free path is searched twice, the second time harder, and the lower sound one is kept. ", "Our DFT code warns that the Berry phases' mesh is coarse, but 2×2×4 k-points changed 7 polarisations by 0.2% at most.", "Another quasi-random arrangement of the dopants changed 12 uniform barriers by 4% on average, and 19 meV per formula unit at most."], "starting_state": {"r²SCAN+rVV10": {"a_A": 3.327, "c_A": 5.137, "c_over_a": 1.544, "mean_u": 0.3924, "least_and_most_buckling_of_a_column_A": [0.39, 0.7], "volume_per_cation_site_A3": 24.61, "by_element": {"Al": {"coordination": 4.0, "bond_A": 1.912, "bader_charge_e": 2.49}, "Sc": {"coordination": 4.0, "bond_A": 2.085, "bader_charge_e": 1.89}, "In": {"coordination": 4.0, "bond_A": 2.14, "bader_charge_e": 1.53}, "N": {"coordination": 3.7, "bond_A": 1.981, "bader_charge_e": -2.13}}}, "gap_eV": {"r²SCAN+rVV10": 3.16, "HSE06": 3.89}}, "uniform_reversal": {"by the layered hexagonal structure": {"motion": "Each buckled layer flattens, and buckles the other way.", "barrier_meV_per_formula_unit": {"r²SCAN+rVV10": 122.8, "r²SCAN": 133.8, "PBEsol": 95.5, "LDA": 89.4, "HSE06": 126.9}, "polarisation_uC_per_cm2": {"r²SCAN+rVV10": 109.0, "r²SCAN": 109.5, "PBEsol": 108.8, "LDA": 109.6}, "steepest_slope_as_a_field_there_and_back_MV_per_cm": {"r²SCAN+rVV10": [15.7], "r²SCAN": [16.5, 16.9], "PBEsol": [12.4, 12.8], "LDA": [12.0, 12.4]}, "reversed_state's_energy_meV_per_formula_unit": {"r²SCAN+rVV10": 2.5, "r²SCAN": 2.3, "PBEsol": 2.4, "LDA": 2.9}, "r²SCAN+rVV10": {"anions'_mean_travel_against_the_cations_A": 1.109, "effective_charge_of_an_anion_over_that_travel_e": -3.02, "images": {"charge_switched_uC_per_cm2": [0.0, 7.0, 16.4, 30.0, 50.0, 79.3, 126.1, 151.1, 173.1, 190.1, 202.2, 211.2, 217.9], "energy_meV_per_formula_unit": [0.0, 7.4, 27.6, 59.4, 94.6, 117.8, 122.4, 115.6, 91.5, 58.7, 29.9, 10.0, 2.5], "largest_force_left_eV_per_A": 0.03}}, "top": {"r²SCAN+rVV10": {"a_A": 3.492, "c_A": 4.449, "c_over_a": 1.274, "mean_u": 0.5154, "least_and_most_buckling_of_a_column_A": [-0.09, -0.05], "volume_per_cation_site_A3": 23.49, "by_element": {"Al": {"coordination": 4.2, "bond_A": 1.97, "bader_charge_e": 2.5}, "Sc": {"coordination": 4.8, "bond_A": 2.126, "bader_charge_e": 1.89}, "In": {"coordination": 4.8, "bond_A": 2.183, "bader_charge_e": 1.6}, "N": {"coordination": 4.3, "bond_A": 2.045, "bader_charge_e": -2.15}}}, "gap_eV": {"r²SCAN+rVV10": 2.18, "HSE06": 3.02}}}}, "lowest_free_path_found": {"search": "PET-MAD relaxed 10 paths, towards 1 reversed state. The one that was kept, by its r²SCAN+rVV10 top, began as the route by the layered hexagonal structure, taken by single columns. It has 18 high summits in PET-MAD, of which r²SCAN+rVV10 refined 2.", "barrier_meV_per_formula_unit": {"r²SCAN+rVV10": 75.0, "r²SCAN": 73.3, "PBEsol": 71.6, "LDA": 72.2, "HSE06": 72.9}, "r²SCAN+rVV10": {"barrier_eV_per_cell": 3.6, "barrier_over_the_lowest_uniform_one": 0.61, "columns_at_the_top": {"under a fifth of the way": 14, "on their way": 1, "over four fifths of the way": 9}}, "top": {"r²SCAN+rVV10": {"a_A": 3.364, "c_A": 5.057, "c_over_a": 1.503, "mean_u": 0.4825, "least_and_most_buckling_of_a_column_A": [-0.63, 0.66], "volume_per_cation_site_A3": 24.78, "by_element": {"Al": {"coordination": 3.9, "bond_A": 1.906, "bader_charge_e": 2.49}, "Sc": {"coordination": 4.0, "bond_A": 2.093, "bader_charge_e": 1.89}, "In": {"coordination": 3.9, "bond_A": 2.143, "bader_charge_e": 1.55}, "N": {"coordination": 3.7, "bond_A": 1.979, "bader_charge_e": -2.13}}}, "gap_eV": {"r²SCAN+rVV10": 2.67, "HSE06": 3.4}}}, "changes": {"from": "AlN with Sc on 33.3% of the cation sites, stress-free", "the barrier to uniform reversal by the layered hexagonal structure, in meV per formula unit": {"r²SCAN+rVV10": 41.0, "r²SCAN": 42.6, "PBEsol": 42.8, "LDA": 43.4, "HSE06": 46.6, "methods_agree_on_the_sign": "yes"}, "the barrier on the lowest free path found, in meV per formula unit": {"r²SCAN+rVV10": 15.0, "r²SCAN": 15.2, "HSE06": 16.0, "methods_agree_on_the_sign": "yes"}, "the polarisation that reverses by the layered hexagonal structure, in μC/cm²": {"r²SCAN+rVV10": -1.5, "r²SCAN": -1.8, "PBEsol": 0.4, "LDA": 1.0, "methods_agree_on_the_sign": "no"}}, "r²SCAN+rVV10_structure_at_the_top_by_the_layered_hexagonal_structure": {"cell_A": [[10.476, 0.0, 0.0], [0.0, 12.096, 0.0], [0.0, 0.0, 8.898]], "fractional_positions": {"Al": "0.0008 0.0081 0.9692; 0.1632 0.2429 0.9717; 0.9984 0.1588 0.2132; 0.9973 0.0067 0.4683; 0.9936 0.1598 0.7256; 0.1608 0.9280 0.2200; 0.9948 0.4985 0.4637; 0.0004 0.6735 0.7162; 0.1590 0.9242 0.7166; 0.3340 0.1633 0.2150; 0.4982 0.4104 0.2229; 0.5074 0.2491 0.4614; 0.3369 0.4990 0.9692; 0.4969 0.7519 0.9714; 0.5000 0.9184 0.2134; 0.4980 0.7511 0.4668; 0.4989 0.9177 0.7243; 0.8375 0.2383 0.9773; 0.6697 0.1641 0.2192; 0.8325 0.2427 0.4618; 0.6707 0.1632 0.7198; 0.8371 0.9292 0.2141; 0.6643 0.4926 0.4635; 0.8420 0.9272 0.7226", "Sc": "0.1711 0.4083 0.2186; 0.0021 0.4980 0.9692; 0.1645 0.7595 0.9683; 0.1624 0.7591 0.4702; 0.3287 0.9973 0.9719; 0.5031 0.2475 0.9814; 0.3351 0.9980 0.4671; 0.3351 0.1655 0.7220; 0.5057 0.4091 0.7191; 0.3371 0.6692 0.2185; 0.3375 0.4992 0.4718; 0.3346 0.6735 0.7219; 0.6681 0.0011 0.9699; 0.8303 0.4046 0.2224; 0.8338 0.7615 0.9676; 0.6613 0.6691 0.2215", "In": "0.1614 0.2424 0.4687; 0.1643 0.4150 0.7201; 0.0004 0.6732 0.2180; 0.6656 0.0028 0.4700; 0.8385 0.4036 0.7170; 0.6667 0.4973 0.9736; 0.8300 0.7560 0.4686; 0.6688 0.6727 0.7190", "N": "0.9988 0.0024 0.2243; 0.1649 0.2307 0.2154; 0.9841 0.1603 0.4769; 0.1549 0.4218 0.4708; 0.0020 0.0041 0.7307; 0.1506 0.2376 0.7402; 0.9996 0.1660 0.9801; 0.1790 0.4096 0.9813; 0.9984 0.4970 0.2279; 0.1732 0.7705 0.2262; 0.0002 0.6558 0.4838; 0.1524 0.9317 0.4755; 0.9969 0.5155 0.7219; 0.1560 0.7635 0.7236; 0.9996 0.6693 0.9652; 0.1522 0.9287 0.9795; 0.3343 0.0010 0.2247; 0.5008 0.2451 0.2285; 0.3500 0.1707 0.4723; 0.5091 0.4060 0.4723; 0.3312 0.9903 0.7262; 0.5151 0.2382 0.7281; 0.3252 0.1693 0.9803; 0.4879 0.4165 0.9862; 0.3442 0.4939 0.2287; 0.4989 0.7636 0.2253; 0.3401 0.6739 0.4768; 0.4989 0.9046 0.4779; 0.3406 0.5019 0.7303; 0.4978 0.7645 0.7323; 0.3402 0.6622 0.9766; 0.4983 0.9075 0.9788; 0.6652 0.0008 0.2215; 0.8363 0.2309 0.2267; 0.6681 0.1798 0.4702; 0.8354 0.4084 0.4694; 0.6656 0.0010 0.7298; 0.8330 0.2273 0.7304; 0.6784 0.1699 0.9869; 0.8395 0.3967 0.9819; 0.6555 0.4901 0.2388; 0.8268 0.7720 0.2200; 0.6496 0.6583 0.4707; 0.8467 0.9294 0.4828; 0.6696 0.4982 0.7141; 0.8481 0.7661 0.7274; 0.6567 0.6755 0.9817; 0.8462 0.9319 0.9728"}}, "run_times": ["one route's r²SCAN+rVV10 relaxations and elastic bands in our DFT code, with starts and steps from PET-MAD (96 atoms): 902 s on 8 vCPUs (AMD EPYC).", "a search for paths with PET-MAD, and its r²SCAN+rVV10 saddles in our DFT code, 2 runs (96 atoms): 3,228 to 3,728 s each on 16 vCPUs (AMD EPYC, Intel Xeon).", "r²SCAN+rVV10 single points in our DFT code, with a search for lower electronic states and Bader charges (96 atoms): 515 s on 16 vCPUs (AMD EPYC).", "the phases, bands and saddle relaxed again in r²SCAN, in our DFT code, with steps from PET-MAD (96 atoms): 805 s on 8 vCPUs (AMD EPYC).", "r²SCAN single points in our DFT code, with a search for lower electronic states (96 atoms): 215 s on 16 vCPUs (Intel Xeon).", "the phases, bands and saddle relaxed again in PBEsol, in our DFT code, with steps from PET-MAD (96 atoms): 573 s on 8 vCPUs (AMD EPYC).", "PBEsol single points in our DFT code, with a search for lower electronic states (96 atoms): 58 s on 16 vCPUs (AMD EPYC).", "the phases, bands and saddle relaxed again in LDA, in our DFT code, with steps from PET-MAD (96 atoms): 540 s on 8 vCPUs (AMD EPYC).", "LDA single points in our DFT code, with a search for lower electronic states (96 atoms): 81 s on 16 vCPUs (AMD EPYC).", "HSE06 single points in our DFT code, with a search for lower electronic states (96 atoms): 38 s on one H200.", "r²SCAN+rVV10 single points in our DFT code, with a search for lower electronic states and Berry phases (96 atoms): 402 s on 16 vCPUs (AMD EPYC).", "r²SCAN single points in our DFT code, with a search for lower electronic states and Berry phases (96 atoms): 212 s on 16 vCPUs (AMD EPYC).", "PBEsol single points in our DFT code, with a search for lower electronic states and Berry phases (96 atoms): 69 s on 16 vCPUs (AMD EPYC).", "LDA single points in our DFT code, with a search for lower electronic states and Berry phases (96 atoms): 80 s on 16 vCPUs (AMD EPYC)."]}